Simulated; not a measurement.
{"formula": "InSn2S3", "space_group": "Immm", "property": "plasma frequency and Fermi velocity", "method": {"name": "r²SCAN", "program": "The DFT code and BoltzTraP2 26.3.1", "known_error": "In our tests on 28 metals, its plasma frequencies missed the measured ones by 13% in the median and were mostly too high, most of all in the magnets Fe and FeSn, at 1.7 and 2.6 times the measured."}, "notes": ["BoltzTraP2 interpolated the bands from 249 irreducible k-points. The sums over the Fermi surface are at 300 K, without spin–orbit coupling. The plasma frequency is Drude's, unscreened. All electrons are taken to have one mean free path λ, which isn't calculated. Correlations that make electrons heavier are left out."], "values": {"plasma_frequency_eV": 3.27, "rms_fermi_velocity_1e5_m_per_s": 6.76, "resistivity_times_mean_free_path_1e-16_ohm_m2": 32.2, "lowest_plasma_frequency_eV": 2.98, "highest_plasma_frequency_eV": 3.68, "resistivity_times_mean_free_path_along_best_axis_1e-16_ohm_m2": 24.4, "resistivity_times_mean_free_path_along_worst_axis_1e-16_ohm_m2": 39.2}, "structure": {"cell": {"a": 4.064, "b": 5.731, "c": 12.289}, "sites": [["In", "2a", 0, 0, 0], ["Sn", "4i", 0, 0, 0.3322], ["S", "2d", 0.5, 0, 0.5], ["S", "4j", 0.5, 0, 0.164]], "relaxed_in": "r²SCAN", "starting_structure": "a calculated one from the Alexandria database"}, "ground_state": {"method": "r²SCAN", "program": "dft", "energy_above_hull_meV_per_atom": 146, "magnetic_order": "none"}, "notes_on_the_results": {"notes": ["The plasma frequency is 3.68 eV along b, 3.11 along c and 2.98 along a, with a root mean square of 3.27. On their own k-mesh, these sums have 0.21 states per eV and atom at the Fermi level.", "The resistivity times λ is 24.4 × 10⁻¹⁶ Ω m² along b, 37.5 along a and 39.2 along c, with a harmonic mean of 32.2."]}, "run_times": {"this_property": ["r²SCAN single point with band energies (6 atoms, 320 k-points, bands at 98 k-points): 12 s on 4 vCPUs (AMD EPYC).", "r²SCAN single point with band energies, 2 runs (6 atoms, 320 k-points): 7 s (bands at 249 k-points) and 7 s (bands at 320 k-points) on 16 vCPUs (AMD EPYC).", "BoltzTraP2, band interpolation and Boltzmann transport, 2 runs (6 atoms, 2 bands): 3 s (98 irreducible k-points) and 4 s (249 irreducible k-points) on 4 vCPUs (AMD EPYC).", "Together these used 5.0 vCPU-minutes."]}}